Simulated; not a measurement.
{"step": "SiHBr3* → SiBr3* + H*", "face": "W(110)", "about": "Part of a network of reactions for the thermal atomic layer deposition of W on itself. The slab was cut from the crystal at rev-vdW-DF2's lattice (a = 3.172 Å), and is 6.7 Å thick, with its lowest 50% of atoms held. In rev-vdW-DF2's tests of this slab with Cl, CO and an adatom, a finer k-mesh than the energies' moved an energy of adsorption by up to 0.04 eV (2.1%), a wider cell (where the site was the same) by 0.010 eV (0.5%), and more held layers by 0.02 eV (0.8%), where the percentages are of those energies' mean size.", "method": "Plane-wave PAW DFT in our DFT code. rev-vdW-DF2 made the structures and vibrations, from starts that learned potentials proposed, and r²SCAN+rVV10, optB88-vdW and RPBE are single points on those structures. optB88-vdW is close kin to rev-vdW-DF2, so their agreement shows little, and RPBE has no dispersion, so it binds large fragments too weakly. A star marks what is adsorbed. Each fragment is alone in its cell on a clean face, where a film that grows is crowded and rough. Energies are electronic, with no zero-point energy unless they say so. The slab is W64, with its lowest 32 atoms held, in a cell of 1.14 nm² by 25 Å, with a dipole correction. Its k-mesh is 3×3 for structures and 3×3 for energies, which are extrapolated from a Gaussian smearing of 0.2 eV. Each energy had a search for lower electronic states. rev-vdW-DF2's also tested for a magnet, and the other methods have spin only where it found one. Wavenumbers are with the slab held still, so by the reduced mass the stretch of a bond to one of its atoms is too low, by up to about half where that atom is much the lighter. Reactants and products are each at their lowest found, and apart, from runs that aren't among those timed here. For a metal complex that any cycle doses, a whole silane, H2, O2, O3 and N2O, that is only among the forms in which it lands from the gas. Free molecules and solids were relaxed in rev-vdW-DF2 too, in cells and meshes of their own, and each method has one cutoff for them and the slab. Atoms count as bonded within 1.22 times the sum of their covalent radii plus 0.1 Å, and hollows of different stacking aren't told apart.", "search": "The learned potential PET-MAD began 36 scans and 80 guesses with the bonds half made, and refined the lowest, which it also tried at 24 other places. Another learned potential climbed from 32 copies of the lowest tops. DFT tried 3 of the lowest paths, and a lower one may exist. Moves between sites and conformers are taken to be faster than the step. One calculator jumped between all these structures, which is the likely cause of any warning on its trajectory's energy.", "known_errors": ["Against 15 barriers of small molecules on Ru, Rh, Ir and NiAl, derived from measurements (three are those of functionals that match molecular beams, one of them RPBE), the mean absolute error was 0.41 eV (46% of the mean size) in rev-vdW-DF2, 0.50 (55%) in r²SCAN+rVV10, 0.35 (39%) in optB88-vdW and 0.16 (18%) in RPBE. On average rev-vdW-DF2 put the 7 from the gas 0.56 eV (77%) too low, the 5 splittings on the surface 0.29 eV (31%) too low and the 3 recombinations 0.28 eV (22%) too high. In rev-vdW-DF2, 29 differences between them of over 0.2 eV (0.87 on average) were 58% off, and 86% had the right sign. So rev-vdW-DF2 missed our pass mark (0.2 eV and 25%, with differences under 50% off and 85% right in sign). RPBE met it. Trends between faces are barely tested. No measured case had a halogen, a precursor or a large ligand, or was on Mo or a silicide.", "A random 162 steps were searched again on PET-MAD alone, about three times as hard and from another seed. In rev-vdW-DF2 its top was over 0.1 eV lower (about 14% of a typical barrier) in 24, and that much higher in 11. Only 10 of the lower ones were converged saddles that lead to the products, and those were at most 0.5 eV lower.", "As a test of the program alone, VASP made r²SCAN+rVV10 single points on the same structures for 1099 steps of smaller fragments without spin. Its barriers differed from our DFT code's by a mean 0.004 eV (0.6% of their mean size), and by at most 0.03."], "outcome": "The top is a saddle that was converged on DFT's forces, with a negative curvature along its mode. DFT relaxations from its two sides gave the structures before and after it. Those could stop at 0.05 eV/Å, so either may be a shelf and no true minimum. The saddle's mode hardly changes the reacting Si–H distance, so it's mainly another motion, such as a turn, a slide or an approach to the slab.", "top_above_the_reactants_eV": {"rev-vdW-DF2": 0.19, "r²SCAN+rVV10": 0.22, "optB88-vdW": 0.16, "RPBE": -0.19, "range": "0.41 eV, 216% of their mean size (0.06 eV without RPBE)"}, "top_above_the_free_molecule_eV": {"rev-vdW-DF2": -0.74, "r²SCAN+rVV10": -0.83, "optB88-vdW": -0.77, "RPBE": 0.22, "range": "1.05 eV, 164% of their mean size (0.09 eV without RPBE)", "signs": "differ, but only by RPBE's"}, "reaction_energy_eV": {"rev-vdW-DF2": -2.16, "r²SCAN+rVV10": -2.35, "optB88-vdW": -2.08, "RPBE": -2.28, "range": "0.27 eV, 12% of their mean size (0.27 eV without RPBE)", "signs": "agree"}, "rates": {"about": "By transition-state theory, at kT/h over the highest in free energy of the top and the two sides, with no tunnelling, diffusion or count of equivalent paths. Where two fragments meet, a constant is per site, and is to be multiplied by both coverages. The adsorbate's atoms vibrate harmonically on a rigid slab, with imaginary modes and those under 50 cm⁻¹ raised to that, which understates the entropy of what is loosely bound.", "°C": [200, 300, 400], "forward": {"rev-vdW-DF2_zero_point_change_to_the_top_eV": 0.02, "rev-vdW-DF2_prefactor_over_the_top_at_300_°C_per_s": "1.6e+12", "log10_rate_constant_per_s": {"rev-vdW-DF2": [10.0, 10.4, 10.6], "r²SCAN+rVV10": [9.7, 10.1, 10.4], "optB88-vdW": [10.4, 10.7, 10.9], "RPBE": [13.0, 13.1, 13.1], "range": [3.3, 3.0, 2.7], "range_without_RPBE": [0.7, 0.6, 0.5]}}, "backward": {"rev-vdW-DF2_zero_point_change_to_the_top_eV": 0.04, "rev-vdW-DF2_prefactor_over_the_top_at_300_°C_per_s": "3.1e+12", "log10_rate_constant_per_s": {"rev-vdW-DF2": [-13.0, -8.5, -5.4], "r²SCAN+rVV10": [-15.4, -10.5, -7.1], "optB88-vdW": [-11.8, -7.6, -4.6], "RPBE": [-11.4, -7.0, -3.9], "range": [4.0, 3.5, 3.2], "range_without_RPBE": [3.6, 2.9, 2.5]}}, "from_the_gas": {"about": "Of an ideal gas that is trapped at every collision, and then either leaves or takes this step, on 15 sites a nm².", "collisions_per_site_and_s_at_10_Pa": [4900.0, 4500.0, 4100.0], "log10_chance_per_collision": {"rev-vdW-DF2": [0.0, 0.0, -0.1], "r²SCAN+rVV10": [0.0, 0.0, 0.0], "optB88-vdW": [0.0, 0.0, 0.0], "RPBE": [-8.5, -7.5, -6.7], "range": [8.5, 7.5, 6.7], "range_without_RPBE": [0.0, 0.0, 0.1]}}}, "in_rev-vdW-DF2": {"apart": {"SiHBr3*": "Br to 1 W (×3)", "SiBr3*": "Si to 1 W; Br to 1 W (×2)", "H*": "H to 3 W"}, "along_the_path": {"before": {"eV_against_the_top_on_the_structures_mesh": -0.19, "parting_Si2–H3_Å": 1.49, "bonded": "Br to 1 W (×3)"}, "top": {"eV_against_the_top_on_the_structures_mesh": 0.0, "parting_Si2–H3_Å": 1.49, "bonded": "Br to 1 W (×2)"}, "after": {"eV_against_the_top_on_the_structures_mesh": -2.29, "parting_Si2–H3_Å": 2.83, "bonded": "Br to 1 W (×2); Si to 3 W; H to 3 W"}}, "at_the_top": {"bonds_to_the_slab_Å": {"Br1–W(s)": [2.79], "Br5–W(s)": [2.78]}, "own_bonds_Å": {"Br1–Si2": 2.29, "Si2–H3": 1.49, "Si2–Br4": 2.21, "Si2–Br5": 2.29}, "bader_charge_e": -0.11, "bader_charges_e": {"Br1": -0.61, "Si2": 2.33, "H3": -0.6, "Br4": -0.63, "Br5": -0.61}, "work_function_eV": {"clean": 5.02, "with_it": 4.21}, "d_band_centre_of_the_bonded_atoms_when_clean_eV": 0.0, "largest_move_of_a_slab_atom_Å": 0.05, "wavenumbers_cm-1": "17i 18 21 31 60 67 105 108 133 273 366 434 636 702 2168", "structure_Å": "Br1 0.00 0.00 2.82; Si2 1.14 1.51 4.12; H3 2.18 0.77 4.88; Br4 -0.26 2.50 5.52; Br5 2.19 3.08 2.82; W(s) 0.19 0.24 0.05; W(s) 2.02 2.83 0.05"}}, "notes": ["SiHBr3* is taken as it lands from the gas, with no full bond from its Si to the slab. A form with one may be much lower, and may be the one in which it lands on another face.", "In RPBE the reactant lies above the free molecule at this structure, so that method's rates here mean little.", "In RPBE the top lies below the reactants or the products, so the barrier is only the rise to the higher of those."], "doubts": ["Some of these results are doubtful; see the notes after them."], "notes_on_the_results": {"doubts": ["On PET-MAD the molecule broke as it landed in 73 of 112 tries, so it probably also has a faster way to split than this one."]}, "run_times": ["a search for a fragment's poses with the learned potential PET-MAD (69 atoms): 549 s on 16 vCPUs (Intel Xeon).", "a search for a step's saddles with the learned potential PET-MAD (69 atoms): 2,463 s on 16 vCPUs (AMD EPYC).", "rev-vdW-DF2 search for a saddle and its ends in our DFT code, with the learned potential PET-MAD choosing the steps, 2 runs (69 atoms): 3,192 to 9,574 s each on 16 vCPUs (AMD EPYC, Intel Xeon).", "rev-vdW-DF2 relaxation of a slab in our DFT code (64 atoms): 78 s on 16 vCPUs (Intel Xeon).", "rev-vdW-DF2 single point on a slab in our DFT code, with a search for lower electronic states, 3 runs (64 to 69 atoms): 122 to 372 s each on 16 vCPUs (AMD EPYC, Intel Xeon).", "r²SCAN+rVV10 single point on a slab in our DFT code, with a search for lower electronic states, 2 runs (64 to 69 atoms): 151 to 313 s each on 16 vCPUs (AMD EPYC).", "optB88-vdW single point on a slab in our DFT code, with a search for lower electronic states, 2 runs (64 to 69 atoms): 45 to 60 s each on 16 vCPUs (AMD EPYC).", "RPBE single point on a slab in our DFT code, with a search for lower electronic states, 2 runs (64 to 69 atoms): 29 to 46 s each on 16 vCPUs (AMD EPYC).", "searches for saddles and their ends with a learned potential, and not DFT (69 atoms): 8 s on one shared H100.", "rev-vdW-DF2 force constants of an adsorbate by finite differences in our DFT code (69 atoms): 1,498 s on 16 vCPUs (Intel Xeon)."]}